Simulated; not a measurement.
{"formula": "CoPd6Au", "space_group": "P4/mmm", "property": "electric field gradients and quadrupole couplings", "method": {"name": "r²SCAN", "program": "our DFT code", "known_error": "These runs use our DFT code's usual PAW data, as the ground state did."}, "notes": ["The gradients are for atoms at rest. Vzz is the tensor's principal value of largest size. A coupling is the size of eQVzz/h, for the isotope's tabulated quadrupole moment Q (Stone, IAEA, INDC(NDS)-0833, 2021). A site's number counts its element's sites in the structure's order.", "Spin–orbit coupling is left out, which can move the gradients at and beside Au. In our tests it moved some heavy elements' by next to nothing, and Bi's in Bi₂Se₃ by over half.", "The gradients are those of the magnetic state, whose order, uneven filling of the orbitals or slight distortion can give a site a gradient or an asymmetry that the structure's symmetry forbids. Where it makes a site's atoms differ, the largest is given. An NQR line leaves out the hyperfine field of that order, which would split it.", "The remaining notes are on the crystal's structure and ground state.", "r²SCAN puts the magnetic metals Cr, Fe and Co too low in energy beside many of their compounds, so one that has been made can seem unstable, most of all where that element is among its competing phases.", "r²SCAN can give a metal moments that are too large, or that the real one lacks, and can choose the wrong order."], "caution": "Some of these results are doubtful; see the notes after them.", "structure": {"cell": {"a": 3.899, "c": 7.853}, "sites": [["Co", "1a", 0, 0, 0], ["Pd", "1c", 0.5, 0.5, 0], ["Pd", "1d", 0.5, 0.5, 0.5], ["Pd", "4i", 0, 0.5, 0.2386], ["Au", "1b", 0, 0, 0.5]], "relaxed_in": "r²SCAN", "starting_structure": "a calculated one from the Alexandria database"}, "values": {"sites": {"Co": {"Vzz_1e21_V_per_m2": -3.06, "asymmetry": 0.0, "isotope": "59Co", "quadrupole_coupling_size_MHz": 31.1, "highest_NQR_line_MHz": 6.65}, "Pd1": {"Vzz_1e21_V_per_m2": -1.0, "asymmetry": 0.0, "isotope": "105Pd", "quadrupole_coupling_size_MHz": 16.0, "highest_NQR_line_MHz": 4.81}, "Pd2": {"Vzz_1e21_V_per_m2": 2.44, "asymmetry": 0.0, "isotope": "105Pd", "quadrupole_coupling_size_MHz": 38.9, "highest_NQR_line_MHz": 11.7}, "Pd3": {"Vzz_1e21_V_per_m2": -0.34, "asymmetry": 0.62, "isotope": "105Pd", "quadrupole_coupling_size_MHz": 5.43, "highest_NQR_line_MHz": 1.53}, "Au": {"Vzz_1e21_V_per_m2": 1.26, "asymmetry": 0.0, "Vzz_axis": "along c", "isotope": "197Au", "quadrupole_coupling_size_MHz": 16.7, "highest_NQR_line_MHz": 8.33}}}, "ground_state": {"method": "r²SCAN", "program": "our DFT code", "energy_above_hull_meV_per_atom": 15, "magnetic_order": "ferromagnetic", "kind_of_order_is_decided_in_this_method": false}, "notes_on_the_results": {"notes": ["At Au, a coarser mesh of k-points changes the gradient by 6%.", "The gradient at Pd1, Pd2 and Pd3 is what is left of large parts that cancel. In our repeats of gradients over 0.3 × 10²¹ V/m² that passed our other checks, our DFT code's and VASP's sizes differed by over a quarter at 3 of 36 sites of Pd.", "The gradient at Au is less sure than the known error says. Those of linear gold(I) were 11 to 38% too small, and those of square-planar gold(III) up to 1.9 mm/s off, most of all where the measured one is near zero.", "At Co, Pd1, Pd2 and Pd3, a coarser mesh of k-points may change the gradient by up to a quarter, or by 0.04 × 10²¹ V/m² where it is small.", "The remaining notes are on the crystal's structure and ground state.", "The magnetic order is undecided, since the lowest states are too close to rank with confidence."]}, "run_times": {"this_property": ["Our DFT code, r²SCAN single point with electric field gradients (8 atoms, 3,150 k-points, spin-polarised): 84 s on 16 vCPUs (Intel Xeon).", "Our DFT code, r²SCAN single point with electric field gradients on a coarser k-mesh as a check (8 atoms, 1,536 k-points, spin-polarised): 2.3 min on 4 vCPUs (Intel Xeon).", "Together these used 31 vCPU-minutes."]}}